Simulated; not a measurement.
{"formula": "Rb2MnU2S6", "space_group": "C2/m", "property": "electric field gradients and quadrupole couplings", "method": {"name": "r²SCAN+rVV10", "program": "dft", "known_error": "In our tests on 74 crystals, none a known magnet or with a U, 83 quadrupole couplings lay typically 10% from the measured ones, but small ones can be far off, and in four salts with nearly degenerate d orbitals Fe's Mössbauer splittings were mostly 1.6 to 3 times too large."}, "notes": ["The gradients are for atoms at rest. Vzz is the tensor's principal value of largest size. A coupling is the size of eQVzz/h, for the isotope's tabulated quadrupole moment Q (Stone, IAEA, INDC(NDS)-0833, 2021). A site's number counts its element's sites in the structure's order.", "Spin–orbit coupling is left out, which can move the gradients at and beside U. In our tests it moved some heavy elements' by next to nothing, and Bi's in Bi₂Se₃ by over half.", "The gradients are those of the magnetic state, whose order, uneven filling of the orbitals or slight distortion can give a site a gradient or an asymmetry that the structure's symmetry forbids. Where it makes a site's atoms differ, the largest is given. An NQR line leaves out the hyperfine field of that order, which would split it.", "The remaining notes are on the crystal's structure and ground state.", "A partly filled 5f shell has several states in r²SCAN, and a calculation can end in one that is up to 0.1 eV per atom above the lowest, with another gap and another ranking of the magnetic orders.", "The ground state's moments on uranium are the spins alone, without the orbital moments that spin–orbit coupling brings. The real moments on uranium, and their order, may be quite different, or they may vanish.", "r²SCAN puts the filled 5f levels of uranium too high and the empty ones too low, which can close a gap, and then makes its magnetic order unreliable.", "r²SCAN+rVV10 can give a metal moments that are too large, or that the real one lacks, and can choose the wrong order."], "caution": "Some of these results are doubtful; see the notes after them.", "values": {"sites": {"Rb": {"Vzz_1e21_V_per_m2": -6.36, "asymmetry": 0.08, "isotope": "87Rb", "quadrupole_coupling_size_MHz": 20.5, "highest_NQR_line_MHz": 10.3}, "Mn": {"Vzz_1e21_V_per_m2": 1.6, "asymmetry": 0.94, "Vzz_axis": "at 77° to its shortest bond (to S)", "isotope": "55Mn", "quadrupole_coupling_size_MHz": 12.7, "highest_NQR_line_MHz": 3.4}, "U": {"Vzz_1e21_V_per_m2": null}, "S1": {"Vzz_1e21_V_per_m2": 2.75, "asymmetry": 0.03, "isotope": "33S", "quadrupole_coupling_size_MHz": 4.62, "highest_NQR_line_MHz": 2.31}, "S2": {"Vzz_1e21_V_per_m2": 2.69, "asymmetry": 0.28, "isotope": "33S", "quadrupole_coupling_size_MHz": 4.52, "highest_NQR_line_MHz": 2.29}}}, "structure": {"cell": {"a": 6.815, "b": 11.812, "c": 8.07, "beta": 106.09}, "sites": [["Rb", "4g", 0, 0.1638, 0], ["Mn", "2c", 0, 0, 0.5], ["U", "4h", 0, 0.3343, 0.5], ["S", "4i", 0.2635, 0, 0.3173], ["S", "8j", 0.2264, 0.1664, 0.6874]], "relaxed_in": "r²SCAN+rVV10", "starting_structure": "a calculated one from the Alexandria database"}, "ground_state": {"method": "r²SCAN+rVV10", "program": "dft", "energy_above_hull_meV_per_atom": 38, "magnetic_order": "ferromagnetic", "kind_of_order_is_decided_in_this_method": false}, "notes_on_the_results": {"notes": ["In 10²¹ V/m², Vzz comes out as +13.2 (asymmetry 0.07) at U. That isn't given as a value, since the f shell may be partly filled, and this calculation can't be relied on for which of its orbitals are filled.", "By Löwdin's projections, Mn's d orbitals hold 5.30 electrons, and dxy + dx²−y² − (dxz + dyz)/2 − dz² is +0.04, with z along the axis of Vzz. These counts move charge from anions to cations, so they compare only between sites with like neighbours, and to about 0.03 electron. A positive imbalance makes Vzz more positive, but uneven p orbitals, which aren't counted, often outweigh it.", "At Rb, S1 and S2, a coarser mesh of k-points may change the gradient by up to a quarter, or by 0.04 × 10²¹ V/m² where it is small.", "Where the asymmetry is near 1, Vzz's sign and axis say little.", "The remaining notes are on the crystal's structure and ground state.", "The magnetic order is undecided, since the lowest states are too close to rank with confidence.", "The ground state's bands, in r²SCAN+rVV10, touch or overlap only slightly, and that functional can close a real gap."]}, "run_times": {"this_property": ["r²SCAN+rVV10 single point with electric field gradients, 2 runs (11 atoms, spin-polarised): 2.2 min (360 k-points) and 3.8 min (640 k-points) on 16 vCPUs (Intel Xeon).", "r²SCAN+rVV10 single point (11 atoms, 480 k-points, spin-polarised): 2.6 min on 16 vCPUs (Intel Xeon).", "Together these used 2.3 vCPU-hours."]}}